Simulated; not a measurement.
{"material": "Hf0.5Zr0.5O2 with Y on 6.25% of the cation sites and Ta on 6.25% of the cation sites, as a (001) film at +2% biaxial strain", "wanted": "its permittivity, stiffness and piezoelectric constants", "series": ["Hf0.5Zr0.5O2 with 2 Y on cation sites and 2 Ta on cation sites, in a cell of 32 formula units, as a (001) film: the strain changes", "Fluorite oxides with 2 Y on cation sites and 2 Ta on cation sites, in a cell of 32 formula units, as a (001) film at +2% strain: the host changes", "Hf0.5Zr0.5O2 with 2 X on cation sites and 2 Ta on cation sites, in a cell of 32 formula units, as a (001) film at +2% strain: the element X changes"], "method": "Plane-wave PAW DFT in our DFT code, at 0 K, in a neutral periodic cell of 32 formula units, Hf14Zr14Y2Ta2O64, with a smooth cutoff centred at 570 eV (510 in HSE06). Structures were searched with the learned potential PET-MAD, and relaxed on the forces of r²SCAN+rVV10. The cations are in one fixed quasi-random arrangement. The search for the tetragonal phase leans against forms in which Hf and Zr lose their eighth bond, so such a form can lie lower. The film is a bulk cell with no surfaces, whose plane is held at this strain from the same composition's stress-free polar phase (positive is tensile). It can stretch and shear out of that plane. The other phases are clamped to that plane, each in the lowest of the orientations that fit it best. One that wasn't found may last in an orientation that fits less well. Values in r²SCAN, PBEsol and LDA are each relaxed again in that functional, on its own lattice. Gaps are between the last filled and the first empty level on four k-points that include Γ, after a search for lower electronic states, and HSE06's are on the r²SCAN+rVV10 structures. Optical permittivities and Born charges are by perturbation theory, on k-points that our DFT code refines. The ions' harmonic response, the stiffness and the Berry phases are by finite differences on the k-point (¼, ¼, ¼).", "definitions": "Permittivities are relative and at fixed strain, stiffnesses are at fixed field, and piezoelectric constants are the proper ones. All are those of one domain, with no part from moving walls, hopping defects or a change of phase. Axes 1, 2 and 3 are x, y and z, which lie along or near each cell's a, b and c. In the polar phase a is the long axis, and c points along the polarisation as counted from the fluorite structure. The tetragonal phase has a cell like the fluorite's, and its fourfold axis is that of its largest shift, which is usually a. d33f is along the normal of the film, with the plane across it clamped. A mean is a third of the trace. Stiffnesses are the slopes of the stress in the strained state, and C13 is that of σ3. The effective polar frequency is that at which one vibration with all the Born charges' strength would give the ions' part of the permittivity. The shifts are means along axis 3, for a field or a strain along it, and linearity is tested only there. Coordinations are Hoppe's effective ones.", "known_errors": ["Mean errors of r²SCAN+rVV10 against measurements at room temperature, with marks that were set beforehand: monoclinic and polar fluorites' static permittivity, 17% on 4 values (mark 25%); bulk yttria-stabilised zirconia's static permittivity, 21% on 4 values (mark 20%) and 44% on 1 change with doping, which misses; doped tetragonal and cubic films' static permittivity, 41% on 6 values (mark 25%), which misses; yttria-stabilised zirconia's optical permittivity, 9% on 1 value (mark 10%).", "For HfO2 and its alloys alone, the sizes were off by these amounts: static permittivity −31 to +145% (8 values).", "For ZrO2 and its alloys alone, the sizes were off by these amounts: static permittivity −11 to +27% (6 values); optical permittivity +9% (1 value).", "Laboratories differ by up to about half on these permittivities. Stiffnesses, piezoelectric constants, strained films and uncompensated vacancies weren't checked against measurements.", "Against denser k-meshes, in one or two doped cells, the semilocal permittivities, stiffnesses and e33 moved by 0.2% at most, and the shears' e by under 2%, but the one k-point splits tetragonal HfO2's two equal principal values by up to 6%.", "In 16 polar cells VASP, along our DFT code's patterns of shifts, differed on average by 2.9% in the ions' part of ε33, 3.7% in e33 and 0.6% in C33.", "In 3 doped hafnias, the standard deviation between two or three quasi-random arrangements was 0 to 2% in the monoclinic phase's mean static permittivity, 1 to 5% in the polar one's, 18 to 39% in the tetragonal one's and 7 to 43% in e33.", "In 5 doped zirconias, the standard deviation between two or three quasi-random arrangements was 0 to 1% in the monoclinic phase's mean static permittivity, 1 to 10% in the polar one's, 2 to 7% in the tetragonal one's and 3 to 32% in e33."], "phases": {"polar orthorhombic (Pca2₁)": {"mean_static_permittivity": {"r²SCAN+rVV10": 26.2, "r²SCAN": 27.8, "PBEsol": 27.8, "LDA": 25.6}, "static_permittivity_normal_to_the_film": {"r²SCAN+rVV10": 26.8, "r²SCAN": 28.7, "PBEsol": 27.6, "LDA": 25.2}, "static_permittivity_11_22_33": {"r²SCAN+rVV10": [21.6, 30.4, 26.8], "r²SCAN": [21.8, 32.8, 28.7], "PBEsol": [23.1, 32.6, 27.6], "LDA": [22.0, 29.4, 25.2]}, "mean_optical_permittivity": {"r²SCAN+rVV10": 4.89, "r²SCAN": 4.85, "PBEsol": 5.32, "LDA": 5.34}, "e33_C_per_m2": {"r²SCAN+rVV10": -2.26, "r²SCAN": -2.36, "PBEsol": -2.15, "LDA": -2.21}, "e31_C_per_m2": {"r²SCAN+rVV10": -3.28, "r²SCAN": -4.17, "PBEsol": -3.11, "LDA": -2.36}, "e32_C_per_m2": {"r²SCAN+rVV10": -2.08, "r²SCAN": -2.36, "PBEsol": -1.99, "LDA": -1.77}, "e15_C_per_m2": {"r²SCAN+rVV10": -0.6, "r²SCAN": -0.77, "PBEsol": -0.6, "LDA": -0.45}, "e24_C_per_m2": {"r²SCAN+rVV10": 0.48, "r²SCAN": 0.37, "PBEsol": 0.52, "LDA": 0.59}, "d33f_pm_per_V": {"r²SCAN+rVV10": -6.63, "r²SCAN": -7.12, "PBEsol": -6.52, "LDA": -6.52}, "C11_C22_C33_GPa": {"r²SCAN+rVV10": [234, 362, 347], "r²SCAN": [157, 349, 345], "PBEsol": [234, 349, 335], "LDA": [305, 374, 344]}, "C23_C13_C12_GPa": {"r²SCAN+rVV10": [106, 63, 68], "r²SCAN": [99, 37, 35], "PBEsol": [105, 68, 72], "LDA": [115, 93, 104]}, "C44_C55_C66_GPa": {"r²SCAN+rVV10": [84, 69, 104], "r²SCAN": [81, 52, 93], "PBEsol": [79, 65, 99], "LDA": [85, 80, 112]}, "gap_eV": {"r²SCAN+rVV10": 4.19, "r²SCAN": 4.23, "PBEsol": 3.69, "LDA": 3.67, "HSE06": 5.32}, "lattice_constants_A": {"r²SCAN+rVV10": [5.361, 5.151, 5.017], "r²SCAN": [5.378, 5.162, 5.036], "PBEsol": [5.352, 5.145, 5.007], "LDA": [5.306, 5.107, 4.958]}, "what_explains_them_in_r²SCAN+rVV10": {"angles_deg": [89.7, 90.0, 90.0], "volume_per_cation_site_A3": 34.63, "density_g_per_cm3": 8.001, "by_element": {"Y": {"coordination": 6.7, "bond_A": 2.279, "bader_charge_e": 2.26, "mean_born_charge_e": 4.0, "shift_against_O_pm_per_MV_per_cm": 0.95, "shift_against_O_pm_per_percent_of_strain": -1.99}, "Hf": {"coordination": 6.5, "bond_A": 2.14, "bader_charge_e": 2.73, "mean_born_charge_e": 5.25, "shift_against_O_pm_per_MV_per_cm": 0.92, "shift_against_O_pm_per_percent_of_strain": -1.49}, "Zr": {"coordination": 6.6, "bond_A": 2.158, "bader_charge_e": 2.69, "mean_born_charge_e": 5.33, "shift_against_O_pm_per_MV_per_cm": 0.94, "shift_against_O_pm_per_percent_of_strain": -1.48}, "Ta": {"coordination": 6.2, "bond_A": 2.043, "bader_charge_e": 3.03, "mean_born_charge_e": 6.21, "shift_against_O_pm_per_MV_per_cm": 0.87, "shift_against_O_pm_per_percent_of_strain": -1.41}, "O": {"coordination": 3.3, "bond_A": 2.146, "bader_charge_e": -1.35, "mean_born_charge_e": -2.63}}, "mean_stress_in_the_plane_GPa": 8.0, "anions'_mean_polar_shift_A": 0.259, "effective_polar_frequency_per_cm": 279, "ions'_part_of_the_permittivity_33": {"linear": 22.0, "between fields of ±1 MV/cm": 22.0}, "with_the_ions_clamped": {"e33_C_per_m2": 0.59, "C33_GPa": 420}, "ions'_part_of_e33_C_per_m2": {"linear": -2.86, "between strains of ±0.5%": -2.86}}}, "tetragonal (P4₂/nmc)": {"not_found": "It relaxed to a structure nearer to the monoclinic phase. It ended 0.07 Å rms from the pure monoclinic phase, with 0 atoms over 0.7 Å from its sites, and 7% of the way to the tetragonal phase."}, "monoclinic (P2₁/c)": {"orientation": "It has its long axis (when stress-free) in the film's plane and its twofold axis in the film's plane.", "mean_static_permittivity": {"r²SCAN+rVV10": 18.9, "r²SCAN": 19.4, "PBEsol": 19.8, "LDA": 18.7}, "static_permittivity_normal_to_the_film": {"r²SCAN+rVV10": 21.6, "r²SCAN": 22.1, "PBEsol": 22.7, "LDA": 21.5}, "static_permittivity's_principal_values": {"r²SCAN+rVV10": [15.7, 19.3, 21.7], "r²SCAN": [16.2, 19.9, 22.2], "PBEsol": [16.5, 20.1, 22.7], "LDA": [15.6, 19.1, 21.5]}, "mean_optical_permittivity": {"r²SCAN+rVV10": 4.71, "r²SCAN": 4.69, "PBEsol": 5.12, "LDA": 5.13}, "gap_eV": {"r²SCAN+rVV10": 4.03, "r²SCAN": 4.06, "PBEsol": 3.52, "LDA": 3.5, "HSE06": 5.13}, "lattice_constants_A": {"r²SCAN+rVV10": [5.361, 5.151, 5.143], "r²SCAN": [5.378, 5.162, 5.155], "PBEsol": [5.352, 5.145, 5.139], "LDA": [5.306, 5.107, 5.098]}, "what_explains_them_in_r²SCAN+rVV10": {"angles_deg": [90.3, 99.5, 90.0], "volume_per_cation_site_A3": 35.02, "density_g_per_cm3": 7.913, "by_element": {"Y": {"coordination": 6.7, "bond_A": 2.248, "bader_charge_e": 2.24, "mean_born_charge_e": 3.97, "shift_against_O_pm_per_MV_per_cm": 0.54}, "Hf": {"coordination": 6.6, "bond_A": 2.125, "bader_charge_e": 2.72, "mean_born_charge_e": 5.19, "shift_against_O_pm_per_MV_per_cm": 0.62}, "Zr": {"coordination": 6.7, "bond_A": 2.139, "bader_charge_e": 2.68, "mean_born_charge_e": 5.26, "shift_against_O_pm_per_MV_per_cm": 0.66}, "Ta": {"coordination": 6.5, "bond_A": 2.041, "bader_charge_e": 3.04, "mean_born_charge_e": 6.26, "shift_against_O_pm_per_MV_per_cm": 0.7}, "O": {"coordination": 3.4, "bond_A": 2.132, "bader_charge_e": -1.35, "mean_born_charge_e": -2.61}}, "mean_stress_in_the_plane_GPa": 0.0, "effective_polar_frequency_per_cm": 341, "ions'_part_of_the_permittivity_33": {"linear": 16.8, "between fields of ±1 MV/cm": 16.8}}}}, "changes": {"from": "Hf0.5Zr0.5O2 with Y on 6.25% of the cation sites and Ta on 6.25% of the cation sites, as a (001) film at 0% biaxial strain", "the polar phase's static permittivity normal to the film": {"r²SCAN+rVV10": 2.5, "r²SCAN": 3.5, "PBEsol": 2.5, "LDA": 1.7, "methods_agree_on_the_sign": "yes"}, "the polar phase's e33, in C/m²": {"r²SCAN+rVV10": -0.71, "r²SCAN": -0.95, "PBEsol": -0.7, "LDA": -0.58, "methods_agree_on_the_sign": "yes"}, "the polar phase's d33 with its plane clamped, in pm/V": {"r²SCAN+rVV10": -2.52, "r²SCAN": -3.4, "PBEsol": -2.53, "LDA": -2.18, "methods_agree_on_the_sign": "yes"}}, "r²SCAN+rVV10_structure_of_the_polar_phase": {"cell_A": [[10.721, 0.0, 0.0], [0.0, 10.303, 0.0], [0.0, 0.06, 10.034]], "fractional_positions": {"Y": "0.9876 0.9933 0.9993; 0.4871 0.4975 0.5007", "Hf": "0.9833 0.9916 0.4989; 0.0136 0.7580 0.2508; 0.9855 0.4916 0.4997; 0.0171 0.2555 0.7449; 0.7324 0.7605 0.5034; 0.7346 0.2559 0.4983; 0.5137 0.7579 0.7497; 0.5158 0.7586 0.2486; 0.4848 0.4934 0.9994; 0.5132 0.2576 0.7514; 0.2631 0.9911 0.2477; 0.2336 0.7550 0.9985; 0.2324 0.7583 0.4977; 0.2323 0.2560 0.0001", "Zr": "0.0148 0.7562 0.7482; 0.9871 0.4924 0.9997; 0.0186 0.2571 0.2504; 0.7653 0.9940 0.7513; 0.7645 0.9913 0.2513; 0.7371 0.7589 0.0040; 0.7661 0.4936 0.2492; 0.7325 0.2571 0.0021; 0.4843 0.9919 0.0000; 0.4861 0.9933 0.5036; 0.2638 0.9890 0.7509; 0.2645 0.4906 0.7500; 0.2663 0.4951 0.2502; 0.2376 0.2569 0.5007", "Ta": "0.7666 0.4923 0.7500; 0.5144 0.2586 0.2517", "O": "0.8596 0.8524 0.8705; 0.8859 0.8587 0.6237; 0.8622 0.8588 0.3775; 0.8792 0.8489 0.1299; 0.9290 0.5854 0.8156; 0.8141 0.5895 0.5808; 0.9309 0.5934 0.3256; 0.8176 0.5896 0.0719; 0.8519 0.3655 0.8721; 0.8894 0.3606 0.6271; 0.8605 0.3605 0.3776; 0.8900 0.3594 0.1243; 0.9243 0.0996 0.8126; 0.8160 0.0920 0.5668; 0.9317 0.0925 0.3224; 0.8098 0.0954 0.0775; 0.6119 0.8832 0.8761; 0.6369 0.8998 0.6255; 0.6118 0.8897 0.3763; 0.6352 0.8929 0.1255; 0.6862 0.6428 0.8206; 0.5721 0.6727 0.5780; 0.6796 0.6534 0.3294; 0.5696 0.6564 0.0738; 0.6105 0.3938 0.8732; 0.6502 0.3903 0.6314; 0.6105 0.3780 0.3696; 0.6356 0.3894 0.1266; 0.6743 0.1536 0.8304; 0.5670 0.1621 0.5743; 0.6768 0.1576 0.3212; 0.5604 0.1616 0.0826; 0.3630 0.8563 0.8769; 0.3880 0.8586 0.6273; 0.3608 0.8652 0.3762; 0.3892 0.8580 0.1259; 0.4341 0.5925 0.8218; 0.3108 0.5982 0.5777; 0.4264 0.5993 0.3124; 0.3179 0.5888 0.0669; 0.3624 0.3592 0.8798; 0.3823 0.3505 0.6299; 0.3645 0.3515 0.3685; 0.3959 0.3546 0.1283; 0.4307 0.0924 0.8225; 0.3181 0.0891 0.5703; 0.4362 0.1026 0.3185; 0.3156 0.0894 0.0709; 0.1192 0.8825 0.8699; 0.1361 0.8904 0.6219; 0.1090 0.8924 0.3739; 0.1431 0.8836 0.1290; 0.1771 0.6494 0.8275; 0.0640 0.6582 0.5698; 0.1800 0.6587 0.3232; 0.0649 0.6580 0.0732; 0.1083 0.3845 0.8750; 0.1362 0.3918 0.6240; 0.1130 0.3926 0.3759; 0.1427 0.3960 0.1235; 0.1797 0.1537 0.8250; 0.0681 0.1565 0.5718; 0.1842 0.1547 0.3237; 0.0727 0.1681 0.0783"}}, "run_times": ["one phase's search with PET-MAD, and its r²SCAN+rVV10 relaxations in our DFT code, 6 runs (96 atoms): 172 to 584 s each on 8 vCPUs (AMD EPYC).", "one phase's r²SCAN+rVV10 relaxations in our DFT code as a clamped film, with starts and steps from PET-MAD, 3 runs (96 atoms): 189 to 352 s each on 8 vCPUs (AMD EPYC, Intel Xeon).", "r²SCAN+rVV10 relaxations and responses to fields and strains, for 2 phases, in our DFT code (96 atoms): 1,981 s on 16 vCPUs (AMD EPYC).", "the phases relaxed again in r²SCAN, in our DFT code, with steps from PET-MAD (96 atoms): 168 s on 8 vCPUs (AMD EPYC).", "r²SCAN relaxations and responses to fields and strains, for 2 phases, in our DFT code (96 atoms): 3,750 s on 16 vCPUs (Intel Xeon).", "the phases relaxed again in PBEsol, in our DFT code, with steps from PET-MAD (96 atoms): 145 s on 8 vCPUs (AMD EPYC).", "PBEsol relaxations and responses to fields and strains, for 2 phases, in our DFT code (96 atoms): 1,450 s on 16 vCPUs (Intel Xeon).", "the phases relaxed again in LDA, in our DFT code, with steps from PET-MAD (96 atoms): 142 s on 8 vCPUs (AMD EPYC).", "LDA relaxations and responses to fields and strains, for 2 phases, in our DFT code (96 atoms): 700 s on 16 vCPUs (AMD EPYC).", "HSE06 single points in our DFT code, with a search for lower electronic states (96 atoms): 23 s on one H100."]}